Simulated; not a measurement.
{"formula": "SrGeO3", "space_group": "C2/c", "property": "band gap", "method": {"name": "HSE06, without phonons or spin–orbit coupling, but for the values that name the coupling", "program": "dft"}, "notes": ["Coordinates of k are in the reciprocal axes of the conventional cell.", "The remaining notes are on the crystal's structure and ground state.", "A crystal with this formula and space group has been made, but this one began from another, predicted structure, and needn't have the same arrangement of atoms."], "caution": "The crystal's structure or ground state is in some doubt; see the notes after the results.", "values": {"band_gap_eV": 4.86, "gap_type": "indirect", "valence_top_at": "zone-boundary point k = (1, 0, 0)", "conduction_bottom_at": "Γ", "least_direct_gap_eV": 4.95, "least_direct_gap_at": "Γ", "band_gap_with_spin_orbit_eV": 4.86}, "measured": ["Measured on SrGeO3 (cubic perovskite, Pm-3m): band gap 2.8 eV.", "Measured on SrGeO3 (cubic perovskite, Pm-3m): band gap 2.7 eV.", "Measured on SrGeO3 (cubic perovskite, Pm-3m): smallest direct gap 3.5 eV."], "structure": {"cell": {"a": 10.736, "b": 10.325, "c": 5.53, "beta": 100.53}, "sites": [["Sr", "4e", 0, 0.1006, 0.25], ["Sr", "4e", 0, 0.6793, 0.25], ["Ge", "8f", 0.2153, 0.4084, 0.2611], ["O", "8f", 0.122, 0.1009, 0.6764], ["O", "8f", 0.1314, 0.2732, 0.1574], ["O", "8f", 0.1552, 0.4699, 0.5265]], "relaxed_in": "r²SCAN", "starting_structure": "a calculated one from the Alexandria database"}, "ground_state": {"method": "r²SCAN", "program": "dft", "energy_above_hull_meV_per_atom": 49, "band_gap_eV": 3.76, "magnetic_order": "none"}, "notes_on_the_results": {"notes": ["Spin–orbit coupling doesn't change the gap in r²SCAN on this structure, and so is taken not to change HSE06's.", "The remaining notes are on the crystal's structure and ground state.", "The crystal lies 49 meV per atom above another structure of this formula, a measured one (COD 1530475) in space group P-1."], "on_the_method": {"known_error": "In our tests on crystals other than halides to which it gave 4 to 6 eV, HSE06 missed 14 measured band gaps by 0.4 eV on average, nearly always too narrow, and 28 edges of absorption by as much, either way."}}, "run_times": {"this_property": ["HSE06 single point with band energies (20 atoms, 24 k-points, bands at 3 k-points): 36 s on 16 vCPUs (AMD EPYC).", "r²SCAN+SOC single point with band energies (20 atoms, 30 k-points, with a search for the band edges over many further k-points): 18 s on 16 vCPUs (AMD EPYC).", "Together these used 14 vCPU-minutes.", "Of these, the runs added for a study of the band edges with spin–orbit coupling (methods run: r²SCAN+SOC) used 4.8 vCPU-minutes.", "A calculation may also rest on runs that weren't added for it."]}}